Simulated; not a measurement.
{"formula": "CaBiO3", "space_group": "R3", "property": "surface energy and band edges", "of": {"face": "(1 0 -1 1)", "terminations": ["O, with Ca at 0.49 Å, O at 0.76 Å and O at 1.21 Å beneath it as cut", "Bi, with O at 0.52 Å and O at 0.94 Å beneath it as cut"]}, "method": {"name": "r²SCAN on a slab", "program": "dft"}, "notes": ["The cut breaks 9.6 Bi–O (2.09 to 2.17 Å) and 9.6 Ca–O (2.32 to 2.47 Å) bonds per nm², for the two new faces together.", "The slab's two sides differ, so its energy and stress are their means, and any pair of numbers is in the order of the terminations.", "The slab is bare and stoichiometric. A learned potential (PET-OMat) chose its cut.", "The values leave out spin–orbit coupling.", "The remaining notes are on the crystal's structure and ground state.", "The gap in r²SCAN is typically 20 to 30% too narrow, by our tests."], "caution": "Some of these results are doubtful; see the notes after them.", "values": {"mean_surface_energy_J_per_m2": null, "ionisation_energy_eV": null, "electron_affinity_eV": null}, "structure": {"cell": {"a": 5.818, "c": 15.287}, "sites": [["Ca", "3a", 0, 0, 0], ["Ca", "3a", 0, 0, 0.494], ["Bi", "3a", 0, 0, 0.2181], ["Bi", "3a", 0, 0, 0.7081], ["O", "9b", 0.0443, 0.7081, 0.7734], ["O", "9b", 0.0612, 0.3761, 0.2813]], "relaxed_in": "r²SCAN", "starting_structure": "a calculated one from the Alexandria database", "slab": {"atoms": 50, "thickness_A": 23.9, "surface_cell": {"a": 5.82, "b": 6.1, "gamma": 118.5}}}, "ground_state": {"method": "r²SCAN", "program": "dft", "energy_above_hull_meV_per_atom": 20, "magnetic_order": "none"}, "notes_on_the_results": {"notes": ["As cut, the slab has an electric field inside, from a polar cut or from charge that passes between its sides, and it wasn't relaxed. Another termination of this face needn't have one. Such a field tilts a slab's levels, and makes its energy depend on its thickness. So its figures are unreliable, and none is given as a value.", "The remaining notes are on the crystal's structure and ground state.", "The crystal lies 20 meV per atom above another structure of this formula, one from OQMD in space group R3 too but with its atoms arranged differently."], "on_the_method": {"known_error": "None applies, since it gives no value."}}, "run_times": {"this_property": ["The learned potential PET-OMat, first guess at the structure, which DFT may not use (10 atoms): 9 s on 4 vCPUs (Intel Xeon).", "The learned potential PET-OMat, screening and relaxations of candidate slabs, 6 runs (at most 128 atoms): from 79 s (1 face) to 7.0 min (14 faces) on 16 vCPUs, summing to 15 min.", "r²SCAN single point, 34 runs: from 12 s (40 atoms, 16 k-points, cell with vacuum) to 14 min (90 atoms, 50 k-points, cell with vacuum) on 16 vCPUs (Intel Xeon), summing to 2.1 h.", "r²SCAN single point, 9 runs: from 18 s (10 atoms, 96 k-points) to 41 s (40 atoms, 4 k-points, cell with vacuum) on 4 vCPUs (Intel Xeon), summing to 4.0 min.", "r²SCAN relaxation in a fixed cell, 8 runs (cell with vacuum): from 51 s (40 atoms, 6 k-points, 8 steps) to 20 min (120 atoms, 20 k-points, 13 steps) on 16 vCPUs (Intel Xeon), summing to 40 min.", "r²SCAN single point with band energies (60 atoms, 12 k-points, bands at 20 k-points, cell with vacuum): 3.0 min on 16 vCPUs (Intel Xeon).", "r²SCAN single point with band energies, 2 runs (10 atoms, bands at 1 k-point): 11 s (4×4×4 k-mesh) and 12 s (100 k-points) on 4 vCPUs (Intel Xeon).", "HSE06 single point with band energies (10 atoms, 100 k-points, bands at 3 k-points): 62 s on 16 vCPUs (Intel Xeon).", "HSE06 single point, 2 runs (cell with vacuum): 54 s (40 atoms, 4 k-points) and 9.3 min (60 atoms, 8 k-points) on 16 vCPUs (Intel Xeon).", "Together these used 52 vCPU-hours.", "These runs were for 10 cuts of its faces together."]}}